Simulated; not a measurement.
{"formula": "NaCe5S8", "space_group": "I-4", "property": "magnetic ground state among collinear orders", "method": {"name": "r²SCAN", "program": "dft", "known_error": "On compounds of Ce, Yb and the actinides in our tests, it told rightly whether a magnet has a net moment or is an antiferromagnet in 29 of 41, and gave moments to 30 of 43 that have no magnetic order. Its competing phases and elements may have used any of our builds. Put on one zero, their energies agreed within 0.13 meV per atom in nine of ten, but about one magnetic run in fifty ended in another state."}, "notes": ["The moments are spins alone, and a site's is that within a sphere whose radius is about 0.4 of its atom's shortest bond.", "A label such as Ce1 counts that element's sites, in the structure's order.", "r²SCAN leaves the 4f electron of trivalent Ce at the Fermi level, which can make an insulator a metal. A partly filled 4f shell has several states in r²SCAN, and a calculation can end in one that is up to 0.1 eV per atom above the lowest.", "Beside the open 4f shell of trivalent Ce, Eu or Yb, the gap in r²SCAN usually opens at the 4f levels, and was 4 to 8 times too narrow in our tests on five oxides.", "The moment on Ce is the spin alone, without the orbital moment, which opposes the spin and is usually larger."], "caution": "Some of these results are doubtful; see the notes after them.", "values": {"magnetic_order": "ferrimagnetic", "kind_of_order_is_decided_in_this_method": false, "net_moment_μB_per_formula_unit": 3.0, "magnetisation_T": 0.11, "site_moments_μB": {"Ce1": 0.98, "Ce2": [0.99, -0.99]}, "list_of_orders": [{"order": "spins opposed in none of the Ce2–Ce2 pairs at 4.01 Å, half of the Ce1–Ce2 pairs at 4.01 Å, none at 4.08 Å, all of the Ce2–Ce2 pairs at 5.86 Å, none of the Ce1–Ce2 pairs at 5.89 Å and half of the Ce2–Ce2 pairs at 5.90 Å", "energy_meV_per_magnetic_atom": -51}, {"order": "the ground state's order (spins opposed in half of the Ce2–Ce2 pairs at 4.01 Å, 1/4 of the Ce1–Ce2 pairs at 4.01 Å, 1/4 at 4.08 Å, half of the Ce2–Ce2 pairs at 5.86 Å, 1/4 of the Ce1–Ce2 pairs at 5.89 Å and half of the Ce2–Ce2 pairs at 5.90 Å)", "energy_meV_per_magnetic_atom": -51}, {"order": "spins opposed in none of the Ce2–Ce2 pairs at 4.01 Å, none of the Ce1–Ce2 pairs at 4.01 Å, all at 4.08 Å, none of the Ce2–Ce2 pairs at 5.86 Å, all of the Ce1–Ce2 pairs at 5.89 Å and all of the Ce2–Ce2 pairs at 5.90 Å", "energy_meV_per_magnetic_atom": -50}, {"order": "parallel spins", "energy_meV_per_magnetic_atom": 0}]}, "structure": {"cell": {"a": 8.656, "c": 8.649}, "sites": [["Na", "2a", 0, 0, 0], ["Ce", "2c", 0, 0.5, 0.25], ["Ce", "8g", 0.1299, 0.2521, 0.6297], ["S", "8g", 0.0721, 0.3252, 0.9502], ["S", "8g", 0.0745, 0.1819, 0.3125]], "relaxed_in": "r²SCAN", "starting_structure": "a calculated one from the Materials Project"}, "ground_state": {"method": "r²SCAN", "program": "dft", "energy_above_hull_meV_per_atom": 0}, "notes_on_the_results": {"notes": ["By their coarse meshes of k-points, the list's energies can be several meV off.", "The magnetic order is undecided, since the lowest states are too close to rank with confidence. One of them has a net moment of 1.0 μB per formula unit, and the values are for another. Spins are opposed in half of the Ce2–Ce2 pairs at 4.01 Å and in 1/4 of the Ce1–Ce2 pairs at 4.01 Å. The pairs that S bridges at over 140° are Ce–S–Ce at 5.86 Å (159°), half opposed; Ce–S–Ce at 5.89 Å (163°), 3/8 opposed; and Ce–S–Ce at 5.96 Å (164°), 1/4 opposed.", "This is the lowest state found from 18 collinear starts. The list's distances and energies, per Ce, are from rougher runs with fewer k-points, on the structure relaxed from parallel spins. With the full k-points, and relaxed only where that promised a gain, this state lies 50 meV per Ce below parallel spins. Relaxing this order promised next to no gain, so its structure is the one to which the parallel start relaxed. The order that is lowest in the list ends 6.8 meV per Ce above this one. The gap depends on the order: in r²SCAN and on the same k-points, another state, with a net moment of 1.0 μB per formula unit, has a gap that is 0.06 eV wider. The list leaves out further states, from −50 up. In the list, the state at 0 is a metal.", "In our runs on such 4f spins, the parallel order and the best opposed one mostly lie within a few meV, so a difference this large probably comes from another filling of the 4f orbitals. So the order is in doubt.", "The starting structure's symmetry leaves electrons in a partly filled degenerate level, which this order's lower symmetry splits. Parallel spins weren't found with it split alike, so the difference between the two isn't a coupling of spins alone.", "Spin–orbit coupling, which the search of orders leaves out, splits an f shell's levels by itself, so the real crystal may gain nothing by distorting."]}}